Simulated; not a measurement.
{"formula": "CsInSnCl6", "space_group": "P312", "property": "Mössbauer parameters", "of": {"nucleus": "119Sn"}, "method": {"name": "r²SCAN+rVV10", "program": "dft", "known_error": "In our tests its isomer shifts missed 27 measured ones by 0.12 mm/s on average, and its splittings were typically a quarter off, and too large for tin(II)."}, "notes": ["The parameters are for atoms at rest. Velocities are for the γ ray of 23.87 keV. The splitting has the sign of eQVzz, for the excited level's tabulated quadrupole moment Q of −132 mb (Stone, IAEA, INDC(NDS)-0833, 2021).", "The isomer shift is against CaSnO₃ or SnO₂, from the density at the nucleus by a straight line that is fitted to the measured shifts of 27 sites. How well it ranks similar crystals hasn't been tested.", "Spin–orbit coupling is left out, which can move the gradients at and beside In and Sn. In our tests it moved some heavy elements' by next to nothing, and Bi's in Bi₂Se₃ by over half.", "The remaining notes are on the crystal's structure and ground state.", "The gap of a halide in r²SCAN+rVV10 is typically 25 to 35% too narrow, by our tests."], "values": {"sites": {"Sn": {"isomer_shift_mm_per_s": 4.41, "quadrupole_splitting_mm_per_s": -0.19, "Vzz_1e21_V_per_m2": 2.26, "asymmetry": 0, "Vzz_axis": "along c"}}}, "structure": {"cell": {"a": 7.057, "c": 7.396}, "sites": [["Cs", "1a", 0, 0, 0], ["In", "1d", "1/3", "2/3", 0.5], ["Sn", "1f", "2/3", "1/3", 0.5], ["Cl", "6l", 0.033, 0.3869, 0.299]], "relaxed_in": "r²SCAN+rVV10", "starting_structure": "a calculated one from the Alexandria database"}, "ground_state": {"method": "r²SCAN+rVV10", "program": "dft", "energy_above_hull_meV_per_atom": 67, "magnetic_order": "none"}, "notes_on_the_results": {"notes": ["By Löwdin's projections, Sn's valence shell holds 1.96 s and 1.27 p electrons, of which the p orbital along the axis of Vzz holds 0.41 electrons, and the two across it 0.43 each on average. These counts move charge from anions to cations, so they compare only between sites with like neighbours, and to about 0.03 electron. In our tests an imbalance of under 0.2 electron followed the gradient poorly. In a few test crystals an s electron was worth about +3.6 mm/s of shift, and a p electron −0.4."]}, "run_times": {"this_property": ["r²SCAN+rVV10 single point with electric field gradients (9 atoms, 150 k-points): 30 s on 4 vCPUs (Intel Xeon).", "r²SCAN+rVV10 single point (9 atoms, 150 k-points): 39 s on 4 vCPUs (Intel Xeon).", "Together these used 4.6 vCPU-minutes."]}}